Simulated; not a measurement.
{"formula": "Cu2FeCrO4", "space_group": "P-3m1", "property": "Bader charges", "method": {"name": "r²SCAN+U (U = 2.5 eV on Fe and 1 eV on Cr), with Bader's analysis of the density", "program": "our DFT code", "known_error": "In our tests on over 100 crystals, our DFT code's and VASP's mean charges of an element differed by 0.01 e in the median, and by about 0.3 e at most, in perchlorates, where our DFT code's match a calculation with all the electrons."}, "notes": ["A Bader charge is not an oxidation state: in a salt it's usually smaller, and in an alloy it also counts how the atoms share the space.", "Our own script averages the atoms' charges, and gives any maximum of the density on a bond between two like atoms of a non-metal or metalloid to those atoms.", "The remaining notes are on the crystal's structure and ground state.", "r²SCAN binds monovalent Cu in oxides too weakly against divalent Cu and the metal, by about 0.1 eV for each Cu atom in our test against measurement. So it makes Cu₂O unstable against CuO and Cu, though the real one is stable.", "In our tests on oxides, the gap in r²SCAN with a U missed measured ones by 0.5 eV on average, and was about as often too wide as too narrow.", "r²SCAN+U can choose the wrong magnetic order, or give one to a crystal that really has none."], "caution": "The crystal's structure or ground state is in some doubt; see the notes after the results.", "structure": {"cell": {"a": 3.012, "c": 11.391}, "sites": [["Cu", "2d", "1/3", "2/3", 0.2522], ["Fe", "1a", 0, 0, 0], ["Cr", "1b", 0, 0, 0.5], ["O", "2d", "1/3", "2/3", 0.0918], ["O", "2d", "1/3", "2/3", 0.4132]], "relaxed_in": "r²SCAN+U (U = 2.5 eV on Fe and 1 eV on Cr)", "starting_structure": "a calculated one from the Open Quantum Materials Database"}, "values": {"mean_charges_e": {"Cu": 0.6, "Fe": 1.91, "Cr": 1.85, "O": -1.24}, "mean_basin_volumes_Å3": {"Cu": 14.5, "Fe": 7.5, "Cr": 7.8, "O": 11.3}}, "ground_state": {"method": "r²SCAN+U", "program": "our DFT code", "energy_above_hull_meV_per_atom": 8, "magnetic_order": "ferrimagnetic", "kind_of_order_is_decided_in_this_method": false}, "notes_on_the_results": {"notes": ["The remaining notes are on the crystal's structure and ground state.", "The magnetic order is undecided, since the lowest states are too close to rank with confidence.", "The gap depends on the order: in r²SCAN+U and on the same k-points, another state, with a net moment of 3.0 μB per formula unit, has a gap that is 0.20 eV wider."]}, "run_times": {"this_property": ["Our DFT code, r²SCAN+U single point with Bader charges (8 atoms, 576 k-points, spin-polarised): 40 s on 4 vCPUs (AMD EPYC)."]}}